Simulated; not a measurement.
{"film": "amorphous In–Ga–Zn oxide (In:Ga:Zn = 2:3:1)", "defect": "one H in an oxygen vacancy", "method": "Plane-wave PAW DFT in VASP 6.6.1, with the potentials In_d, Ga_d_GW, Zn, O and H, at 450 eV, in a periodic amorphous cell of about 72 metal atoms, made self-consistent at the one k-point (¼, ¼, ¼). Each run begins with a rough one in PBEsol, which in a charged cell gives a BRMIX warning, as it starts from neutral atoms. Every run is a single point at a structure that r²SCAN relaxed in our DFT code, in a cell that a learned potential had quenched. A defect's structure is a minimum from a search about one site. It needn't be the lowest there, nor its charge the stable one. The cell has one defect for about 100 O, and a uniform background cancels any charge. Its O are matched to the perfect film's by the least movement, which also names any vacant site, and a distance from the defect is from the nearest of that site and its H. r²SCAN and LAK are meta-GGAs, and HSE06 is a screened hybrid. A hyperfine coupling, as ESR or ENDOR sees it, is between the cell's one unpaired electron and a nucleus, with the atoms at rest, scalar relativity and no spin–orbit coupling. It has an isotropic (Fermi contact) part and a dipolar one, and its principal values include both. The core's polarisation is included for O, and left out for the metals. The nuclear g-factors are 5.586 for ¹H, −0.758 for ¹⁷O, 1.231 for ¹¹⁵In, 1.344 for ⁶⁹Ga and 0.350 for ⁶⁷Zn, from PySCF's table. An atom's spin is that within its own sphere, so the atoms' spins add up to less than one, and H's small sphere holds only about 37% of a neutral H atom's. The spread is the share of the atoms over which the spin lies, by the participation ratio of their spins' sizes. The pattern's standard deviation is that in field of all the ESR lines together, resolved splittings included, from the couplings of all the cell's In, Ga and H, taken as those isotopes, over all directions, at a g of 2 and in a much greater field. It isn't one line's width, and where one nucleus gives most of it, ESR may see separate lines. In, Ga and Zn count as bonded to O within 2.65, 2.35 and 2.5 Å, and to H within 2.45, 2.2 and 2.25, and H to O within 1.3.", "film's_making": "The film is modelled by 8 cubic, periodic and stoichiometric cells of 174 atoms, with no surface and no hydrogen of their own. A learned potential cooled each from a melt, at 10 K/ps from 1,900 to 700 K, at no pressure. r²SCAN relaxed the cells to zero pressure, though a cube keeps a shear stress of about 1 GPa, and aged them: it put a vacancy (neutral, and +2) or a proton at each O, or a hydride beside each metal atom, relaxed, undid that and relaxed again, and kept any form that was over 0.04 eV lower with no O–O or metal–metal bond. A wider search can still find lower ones. A sputtered or ALD film isn't made so, and its structure may differ.", "known_errors": "Such a form is almost never the stable one, and many sites have none. Of about 2,100, 99% lay over the mean of the two neighbouring charges in HSE06, and a neutral H atom by 1.7 to 3.2 eV. In eight small radicals in r²SCAN, each element's largest principal values were on average within 3% of those of PySCF with all electrons. In another, whose spin lies in a p orbital of O, r²SCAN's isotropic part there was 50% too large, and HSE06's 4%. At a Zn with spin in its d shell, the core's term that is left out can exceed the isotropic coupling. In six defects' cells in r²SCAN, four k-points moved the largest isotropic coupling by at most 3%, though in three the gap closed, so a larger cell, which wasn't tried, might not hold the electron so. LAK's and HSE06's values are at r²SCAN's structure, and would differ at their own. No second code has repeated a film.", "lab_check": "Against the largest principal values at ten nuclei, of interstitial Zn in ZnSe, H in CaF₂, muonium in MgO and the radicals ZnH, GaO and InO, HSE06's median miss was 5%, with eight within 30%, which passes our bars of 15% and three quarters. r²SCAN's was 5%, and LAK's 6%. But the only Ga and In among them, in GaO and InO, were 46 and 68% too small in HSE06, 30 and 44% in r²SCAN, and 10 and 12% in LAK. We found no measured coupling of a vacancy, or in a film.", "series": "Hyperfine couplings: single H atoms in oxygen vacancies in amorphous In–Ga–Zn oxide (In:Ga:Zn = 2:3:1)", "cell": {"name": "cell 8, site 137", "atoms_with_no_defect": "In24 Ga36 Zn12 O102", "side_Å": 12.92, "film's_density_g/cm³": 5.81}, "charge": "0", "hydrogen_is": "H on metal", "metals_about_the_vacant_site_in_the_perfect_film": "In2Ga2", "atoms_within_4_Å_of_the_defect_or_described_below,_by_their_numbers_in_this_cell,_xyz_in_Å": "the vacant site: -0.04 0.63 -0.07; H 173: 0.00 0.00 0.00; Ga 55: -1.01 -0.84 -0.99; Ga 26: 0.66 2.42 -0.56; In 9: 2.23 -0.22 0.48; In 4: -2.11 1.74 0.69; O 112: 2.31 1.55 -0.73; O 148: -0.24 -0.13 -2.62; O 77: -1.40 -2.11 0.73; O 78: -2.58 0.17 -0.73; O 76: 1.24 -1.41 1.92; O 150: 2.02 -1.46 -1.20; O 136: -2.14 2.89 -1.10; O 84: -1.08 2.79 2.13; O 152: -1.29 -2.48 -1.84; O 123: 1.50 3.60 0.80; O 99: 2.60 1.27 2.06; Ga 52: -2.39 -1.37 2.12; In 1: 1.01 2.50 2.68; In 5: 0.32 -3.31 1.32; O 108: 0.38 3.70 -1.90; Ga 49: 0.69 -0.65 3.47; In 22: 1.78 -0.67 -3.13; O 90: -3.12 0.32 1.92; O 167: -1.16 -1.22 3.57; In 0: -2.33 4.07 3.40", "about_this_form": ["This form is a separate and much higher structure, and not the next lower charge's form with one electron fewer."], "electrons": "one more than O²⁻, OH⁻, H⁻ and H₂ need", "spin's_spread": {"r²SCAN": 0.029, "LAK": 0.029, "HSE06": 0.027}, "atom_with_the_most_spin_in_its_sphere": {"r²SCAN": "Ga 26", "LAK": "Ga 26", "HSE06": "Ga 26"}, "nuclei,_which_are_any_H_and_the_atoms_with_the_most_spin_or_contact_density": [{"nucleus": "¹H of atom 173", "neighbours_(and_how_many_O_each_metal_has)": "Ga at 1.65 Å (4 O), In at 2.29 Å (5 O); nearest O at 2.63 and 2.63 Å", "spin_in_s,_p_and_d": {"r²SCAN": "0.024 0.002 0.000", "LAK": "0.023 0.002 0.000", "HSE06": "0.022 0.002 0.000"}, "isotropic_coupling_MHz": {"r²SCAN": 96, "LAK": 92, "HSE06": 84}, "principal_values_MHz": {"r²SCAN": [89, 91, 107], "LAK": [85, 87, 103], "HSE06": [77, 80, 96]}}, {"nucleus": "⁶⁹Ga of atom 26", "neighbours": "O at 1.87, 1.87 and 1.99 Å; nearest metal Ga at 2.82 Å", "from_the_defect_Å": 1.98, "in_the_perfect_film": "O at 1.89, 1.90, 2.00, 2.01 and 2.06 Å; nearest metal In at 3.07 Å", "moved_from_there_Å": 1.32, "spin_in_s,_p_and_d": {"r²SCAN": "0.161 0.128 0.000", "LAK": "0.170 0.130 -0.002", "HSE06": "0.164 0.127 0.003"}, "isotropic_coupling_MHz": {"r²SCAN": 3165, "LAK": 3380, "HSE06": 3191}, "principal_values_MHz": {"r²SCAN": [3087, 3089, 3318], "LAK": [3296, 3298, 3546], "HSE06": [3112, 3114, 3348]}}, {"nucleus": "¹⁷O of atom 84", "neighbours_(and_how_many_O_each_metal_has)": "In at 2.06 Å (4 O), In at 2.18 Å (5 O), In at 2.20 Å (6 O)", "from_the_defect_Å": 3.26, "in_the_perfect_film": "In at 2.05 Å (5 O), In at 2.16 Å (5 O), In at 2.17 Å (6 O)", "moved_from_there_Å": 0.04, "spin_in_s,_p_and_d": {"r²SCAN": "0.005 0.047 0.000", "LAK": "0.005 0.049 0.000", "HSE06": "0.006 0.045 0.000"}, "isotropic_coupling_MHz": {"r²SCAN": -46.3, "LAK": -45.8, "HSE06": -47.1}, "principal_values_MHz": {"r²SCAN": [-36.8, -37.2, -65.0], "LAK": [-36.5, -37.1, -63.8], "HSE06": [-37.6, -37.7, -66.1]}}, {"nucleus": "¹⁷O of atom 136", "neighbours_(and_how_many_O_each_metal_has)": "Ga at 1.86 Å (4 O), Ga at 1.95 Å (5 O), In at 2.13 Å (4 O)", "from_the_defect_Å": 3.25, "in_the_perfect_film": "Ga at 1.86 Å (4 O), Ga at 1.90 Å (5 O), In at 2.12 Å (5 O)", "moved_from_there_Å": 0.14, "spin_in_s,_p_and_d": {"r²SCAN": "0.006 0.046 0.000", "LAK": "0.006 0.048 0.000", "HSE06": "0.006 0.042 0.000"}, "isotropic_coupling_MHz": {"r²SCAN": -54.1, "LAK": -55.5, "HSE06": -54.1}, "principal_values_MHz": {"r²SCAN": [-44.4, -44.9, -72.9], "LAK": [-46.2, -46.5, -73.9], "HSE06": [-44.7, -45.3, -72.2]}}, {"nucleus": "⁶⁹Ga of atom 55", "neighbours": "O at 1.86, 1.89, 1.93 and 2.17 Å; H at 1.65 Å; nearest metal Ga at 3.16 Å", "from_the_defect_Å": 1.65, "in_the_perfect_film": "O at 1.86, 1.87, 1.94, 2.03 and 2.09 Å; nearest metal In at 3.03 Å", "moved_from_there_Å": 0.1, "spin_in_s,_p_and_d": {"r²SCAN": "0.016 0.020 0.003", "LAK": "0.016 0.020 0.003", "HSE06": "0.015 0.020 0.003"}, "isotropic_coupling_MHz": {"r²SCAN": 302, "LAK": 290, "HSE06": 291}, "principal_values_MHz": {"r²SCAN": [288, 289, 329], "LAK": [276, 277, 318], "HSE06": [277, 278, 318]}}, {"nucleus": "¹¹⁵In of atom 4", "neighbours": "O at 2.06, 2.13, 2.13 and 2.18 Å; nearest metal Ga at 3.11 Å", "from_the_defect_Å": 2.47, "in_the_perfect_film": "O at 2.05, 2.12, 2.14, 2.21 and 2.23 Å; nearest metal Ga at 3.03 Å", "moved_from_there_Å": 0.25, "spin_in_s,_p_and_d": {"r²SCAN": "0.005 0.010 0.008", "LAK": "0.003 0.009 0.007", "HSE06": "0.007 0.011 0.008"}, "isotropic_coupling_MHz": {"r²SCAN": 163, "LAK": 94, "HSE06": 181}, "principal_values_MHz": {"r²SCAN": [144, 147, 197], "LAK": [75, 78, 130], "HSE06": [160, 163, 220]}}, {"nucleus": "¹¹⁵In of atom 0", "neighbours": "O at 2.16, 2.17, 2.18, 2.20, 2.22 and 2.28 Å; nearest metal Ga at 3.24 Å", "from_the_defect_Å": 5.4, "in_the_perfect_film": "O at 2.17, 2.17, 2.17, 2.18, 2.24 and 2.28 Å; nearest metal Ga at 3.23 Å", "moved_from_there_Å": 0.02, "spin_in_s,_p_and_d": {"r²SCAN": "0.004 0.002 0.001", "LAK": "0.003 0.003 0.001", "HSE06": "0.003 0.002 0.001"}, "isotropic_coupling_MHz": {"r²SCAN": 107, "LAK": 87, "HSE06": 92}, "principal_values_MHz": {"r²SCAN": [104, 104, 113], "LAK": [84, 84, 94], "HSE06": [88, 89, 98]}}], "ESR_pattern's_standard_deviation_mT": {"whole": {"r²SCAN": 128.7, "LAK": 136.3, "HSE06": 129.8}, "without_the_nucleus_that_adds_most": {"r²SCAN": 24.0, "LAK": 18.2, "HSE06": 24.3}}, "run_times": ["r²SCAN single point with spin, and hyperfine couplings, in VASP (174 atoms): 1,587 s on 16 vCPUs (Intel Xeon).", "LAK single point with spin, and hyperfine couplings, in VASP (174 atoms): 1,576 s on 16 vCPUs (Intel Xeon).", "HSE06 single point with spin, and hyperfine couplings, in VASP (174 atoms): 2,933 s on 32 vCPUs (AMD EPYC)."]}